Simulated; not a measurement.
{"formula": "Ca3WO6", "space_group": "P2_1/c", "property": "point defect", "of": {"defect": "interstitial O"}, "method": {"name": "HSE06 supercell at one k-point, with the atoms relaxed from where r²SCAN left them after a search in PBEsol, and corrected for its size, with r²SCAN's changes of energy in a larger supercell of 200 atoms", "program": "VASP 6.6.1, with our DFT code for the band gap and the permittivities, and pydefect 0.10.1 for the correction", "known_error": "This sort of defect wasn't checked systematically, but donors' levels deeper than 0.1 eV were 0.3 eV from measured ones on average, and anion vacancies' 0.5 eV; those tests had no larger supercell and no relaxation in the hybrid."}, "notes": ["Charges from +2 to −2 were calculated, in a supercell of 80 atoms whose images lie 11.1 Å apart. There, at one mean-value k-point, away from Γ, VASP relaxed 52 defect structures with PBEsol, and then, with r²SCAN, the best at each charge that the defect held. A relaxation stops, often at its first step in the second functional, once it is predicted to gain under 4 meV more in the first or 8 meV in the second, and that gain is counted. One that runs out of steps may have up to 50 meV left. The size correction (after Kumagai and Oba) uses a static permittivity of 19 to 33 by axis.", "Each charge's spin was chosen at a k-point that splits degenerate levels, and in PBEsol unless another came close there, so a higher one may be the true one. Only its likeliest places were calculated, so a lower one may have been missed. Only the nearest neighbours are listed, so longer bonds may be left out.", "The remaining notes are on the crystal's structure and ground state.", "A real form can lie above another if it is made at high pressure or temperature. DFT can also misrank two forms, as r²SCAN puts rutile above anatase, and hcp Co above bcc.", "In a wide-gap oxide of Ti, V, Nb, Ta, Mo or W, the gap in r²SCAN is typically 0 to 15% below the measured edge of absorption, by our tests."], "caution": "Some of these results are doubtful; see the notes after them.", "structure": {"cell": {"a": 5.527, "b": 5.814, "c": 9.693, "beta": 124.47}, "sites": [["Ca", "2a", 0, 0, 0], ["Ca", "4e", 0.2265, 0.0586, 0.7431], ["W", "2d", 0.5, 0, 0.5], ["O", "4e", 0.1658, 0.1755, 0.4496], ["O", "4e", 0.2609, 0.7251, 0.4279], ["O", "4e", 0.3912, 0.0545, 0.2753]], "relaxed_in": "r²SCAN", "starting_structure": "a measured one from the Crystallography Open Database"}, "values": {"host_band_gap_eV": 4.74, "stable_charges": [2, 1, 0, -2], "transition_levels": [{"charges": "+2/+1", "above_valence_band_eV": 1.14, "below_conduction_band_eV": 3.6}, {"charges": "+1/0", "above_valence_band_eV": 1.3, "below_conduction_band_eV": 3.44}, {"charges": "0/-2", "above_valence_band_eV": 3.04, "below_conduction_band_eV": 1.7}]}, "ground_state": {"method": "r²SCAN", "program": "our DFT code", "energy_above_hull_meV_per_atom": 8, "magnetic_order": "none"}, "notes_on_the_results": {"notes": ["VASP then relaxed the perfect cell and six of the defect's structures in HSE06, on the same lattice. The perfect cell's atoms moved by up to 0.01 Å, which gained 0.07 eV, and the defect's structures were given the same moves beforehand. The valence-band top is the perfect cell's highest level, moved by r²SCAN's step from its k-point to the true top. The gap of 4.74 eV is HSE06's by our DFT code on r²SCAN's structure, plus the 0.06 eV by which relaxing widened it at the cell's k-point. These values leave out spin–orbit coupling, which narrows the ground state's gap by 0.07 eV.", "With r²SCAN, VASP also relaxed the states that are stable or nearly so in a larger supercell, of 200 atoms whose images lie 14.8 Å apart, and corrected them likewise. That changed their energies by +0.02 eV at +2, −0.06 eV at +1, −0.05 eV at 0, −0.04 eV at −1 and −0.06 eV at −2. HSE06 wasn't run in that cell, and its energies at those charges are given the same changes.", "As the Fermi level rises through the gap, the defect's charge goes from +2 to +1, then 0, then −2. (+2/+1) lies 1.14 eV above the valence-band top and 3.60 eV below the conduction-band bottom. (+1/0) lies 1.30 eV above the valence-band top and 3.44 eV below the conduction-band bottom. (0/−2) lies 3.04 eV above the valence-band top and 1.70 eV below the conduction-band bottom. It takes more than one electron at once (negative U), and there the charge −1 lies 0.22 eV higher.", "Counting from the valence-band top, the study from r²SCAN's energies, in HSE06's gap of 4.68 eV on r²SCAN's structure, has (+2/+1) at 0.86 eV; (+1/0) at 1.29 eV; (0/−2) at 2.93 eV.", "At a charge of −2, it has 1 W at 1.97 Å, 3 Ca at 2.19 to 2.34 Å and 2 O at 2.25 to 2.32 Å. At a charge of 0, it has 1 O at 1.46 Å. At a charge of +1, with one unpaired electron and 86% of the atoms' spin on two O, it has 1 O at 1.31 Å. At a charge of +2, it has 2 O at 1.43 Å, and one O atom has moved 0.7 Å towards it.", "The defect's own relaxation in HSE06 gained 0.09 eV at +2, 0.20 eV at +1, 0.04 eV at 0, 0.09 eV at −1 and 0.02 eV at −2.", "The following capture's numbers are only for information, and aren't settled, since one of its two states isn't counted as stable. At a charge of −2 the defect can capture a hole from the valence-band top, which frees 2.82 eV. The atoms then rearrange, by 12.2 amu^½ Å in mass-weighted distance, and give 1.55 eV to phonons, so the emission peaks at 1.26 eV. Of that relaxation, 0.41 eV is the correction for the cell's size, mostly for the ions' polarisation beyond it. The motion and its forces are only those within the cell. An atom moves by 1.5 Å or more, so that distance is too long if a like site lies nearer. By the forces that set off that motion, the phonons' mean energy is 45 meV, and so the Huang–Rhys factor is 34. That makes the band 0.63 eV wide at half its height in the cold, and 0.74 eV at 300 K. The two states' parabolas cross 0.26 eV up, which is the classical barrier to capture without light. Any error in HSE06's gap passes into these energies. This capture is at the level (−1/−2), 2.82 eV above the valence-band top and 1.92 eV below the conduction-band bottom. That isn't among the levels above, since the state at a charge of −1 misses being stable by 0.22 eV where it comes nearest. In that state, with one unpaired electron and 85% of the atoms' spin on two O, it has 1 W at 1.98 Å, 2 O at 1.99 to 2.33 Å and 3 Ca at 2.25 to 2.50 Å, and one O atom has moved 0.9 Å away from it.", "The charge +1 is stable by only 0.08 eV, which is within this method's error, so it may not be stable at all. In the study in r²SCAN, the last hole at a charge of +2 is bound hardly more deeply, if at all, than one that traps itself in the perfect crystal, which gains 0.90 eV with its self-interaction avoided. So it may belong or pass to the host, and that charge may not be stable. In such a compound of W, HSE06's gap may be too wide as well as too narrow, and the levels' depths err with it.", "The remaining notes are on the crystal's structure and ground state.", "The crystal lies 8 meV per atom above another structure of this formula, one from the Materials Project in space group R-3."]}, "run_times": {"this_property": ["Our DFT code, r²SCAN single point (20 atoms, 36 k-points): 11 s on 4 vCPUs (Intel Xeon Platinum 8488C).", "Our DFT code, HSE06 single point with band energies (20 atoms, 24 k-points, bands at 6 k-points): 92 s on 16 vCPUs (Intel Xeon).", "Our DFT code, r²SCAN single point with band energies (20 atoms, 72 k-points, bands at 4 k-points): 17 s on 4 vCPUs (Intel Xeon).", "Our DFT code, r²SCAN DFPT Γ-point phonons, permittivity and Born charges with their ground state (20 atoms, 36 k-points, further k-points of its own for the field's response): 55 s on 16 vCPUs (AMD EPYC).", "pydefect, finite-size charge corrections, 61 runs: 1 to 4 s each on 4 vCPUs, summing to 2.3 min.", "Its runs, timed or not, include those on the perfect crystal, and the semilocal search for the defect's structures."]}}